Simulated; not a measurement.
{"material": "CuZn(110) on Sn-ended SrSnO₃(010) (orthorhombic perovskite structure)", "family": "metal films on oxides and halides", "design": {"metal": "CuZn(110)", "substrate": "SrSnO3(010):Sn"}, "interface": "CuZn(110) on Sn-ended SrSnO₃(010) (orthorhombic perovskite structure)", "metal_structure": "caesium chloride", "model": "A clean film on a clean face, at 0 K. It is strained to a common cell with at least six of its atoms to a layer, and never to a smaller one or a multiple of that, even where the two lattices match, so it usually meets the face at many different sites. The work of adhesion is the work to part them, or twice the metal's surface energy if that is less. The contact angle follows from it by the Young–Dupré equation.", "method": "r²SCAN+rVV10 with PAW at 450 eV, in the DFT code. The learned potential PET-MAD searched for the face's reconstruction and the film's placing, and DFT relaxed the lowest that it found, with the ceramic's lower half held and the film's outer layers rigid. There is no dipole correction. Each material's crystal and surface energy, and an insulator's band edges, were calculated once beforehand, and aren't among this design's timed runs.", "check_against_measurements": {"summary": "The work of adhesion was compared with published wetting, mostly read at second hand (Harding 1970, Ogino 1973, Li 1992, Gladkikh 2015, and others). Nearly all is of liquid drops, whose works were divided by 0.78, the median ratio of the liquids' measured tensions to the calculated surface energies. On 46 pairs, changes were 0.73 J/m² off, against 0.84 for predicting none, but changes of substrate alone were no better than predicting none, and Fe, Co and Ni on silica came out about 1 J/m² too low. So the least change is supported only for a change of metal. A single contact angle, fitted to all pairs, does better, at 0.60. Pairs that reacted in the laboratory were left out, though some are allowed here, such as Ti on MgO. The angle was not scored, and the height and the barrier are unchecked. Three pairs that were found later, on Y₂O₃ and BaTiO₃, were missed by 0.4 to 0.6 J/m², and leave those figures nearly as they are. Only 16 of the listed crystals were compared, so the rest are unchecked, as are films of Sb, Bi and compounds.", "properties": {"work of adhesion": {"bar": "missed, with an error in a change of 0.73 J/m² where at most 0.45 was allowed, and 73% of signs right where 80% were needed", "least_change_taken_as_resolved": "0.8 J/m²"}}, "failed": {"a work of adhesion's change between two substrates": "an error in a change of 0.68 J/m², against a bar of 0.45 and 0.60 for predicting no change"}}, "warnings": ["This face's ending names its highest atoms, or an ionic crystal's highest cation, which needn't make up its whole outer plane.", "A barrier below about 1 eV may be no barrier at all, since r²SCAN's Fermi level stops near its own conduction edge, which lies up to 0.8 eV below HSE06's.", "The film is perfectly ordered, and none of its elements is let gather at a face. Its contact angle is only formal."], "caution": "Some of these results are doubtful; see the notes after them.", "work_of_adhesion_J_per_m2": 1.53, "work_to_part_J_per_m2": 1.53, "work_to_part_before_sides_relax_J_per_m2": 2.16, "work_to_part_by_PET_MAD_J_per_m2": 1.25, "given_back_as_sides_relax_J_per_m2": {"film": 0.11, "ceramic": 0.52}, "contact_angle_degrees": 93, "metal_surface_energy_J_per_m2": 1.61, "ceramic_surface_energy_mean_of_both_faces_J_per_m2": 1.5, "first_layer_above_highest_ceramic_atom_angstrom": 1.73, "first_layer_to_nearest_ceramic_atom": {"Cu–Sr": {"least_angstrom": 4.41, "mean_angstrom": 4.91, "film_atoms": 8, "film_atoms_near_the_least": 4, "near_means_within_angstrom": 0.35}, "Cu–O": {"least_angstrom": 2.17, "mean_angstrom": 2.95, "film_atoms": 8, "film_atoms_near_the_least": 2, "near_means_within_angstrom": 0.35}, "Cu–Sn": {"least_angstrom": 2.58, "mean_angstrom": 2.98, "film_atoms": 8, "film_atoms_near_the_least": 4, "near_means_within_angstrom": 0.35}, "Zn–Sr": {"least_angstrom": 4.45, "mean_angstrom": 4.59, "film_atoms": 8, "film_atoms_near_the_least": 8, "near_means_within_angstrom": 0.35}, "Zn–O": {"least_angstrom": 1.97, "mean_angstrom": 2.1, "film_atoms": 8, "film_atoms_near_the_least": 8, "near_means_within_angstrom": 0.35}, "Zn–Sn": {"least_angstrom": 2.88, "mean_angstrom": 2.95, "film_atoms": 8, "film_atoms_near_the_least": 8, "near_means_within_angstrom": 0.35}}, "in_the_top_angstrom_of_a_cell_of_the_bare_face": "4 O and 2 Sn", "area_angstrom2": 97.8, "film_principal_strains": [0.0407, -0.0171], "angle_as_laid_between_film_shortest_in_plane_bond_and_face_shortest_repeat_degrees": 33.7, "k_mesh": [5, 2, 1], "electron_barrier_with_HSE06_edges_eV": 0.84, "ceramic_HSE06_gap_on_its_mesh_eV": 3.64, "barrier_range_over_the_middle_atoms_eV": 0.38, "barrier_definition": "The bulk's HSE06 conduction edge, lined up on the electrostatic potential at the slab's middle atoms, less the slab's r²SCAN+rVV10 Fermi level. The range is the span of those atoms' line-ups. That span is between single sites of a thin, relaxed slab, and isn't the mean's error. In 173 test designs the innermost atoms alone moved the mean by at most about 0.25 eV.", "bulk_HSE06_and_r2SCAN_edges_seconds_on_16_CPUs": 79, "crystals": ["SrSnO₃ is indexed in Pnma, with a = 5.713 Å, b = 8.066 Å, c = 5.703 Å, as DFT relaxed it. It started from the Crystallography Open Database's entry 9014162, which PET-MAD relaxed first.", "CuZn is indexed in Pm-3m, with a = 2.906 Å, as DFT relaxed it. It started from the Crystallography Open Database's entry 9008814, which PET-MAD relaxed first."], "structure_relaxed_by_PET_MAD": {"cell_angstrom": [[0.0, 5.713, 0.0], [-17.11, 0.0, 0.0], [0.0, 0.0, 33.812]], "elements": ["Sr", "Sr", "Sr", "Sr", "Sr", "Sr", "O", "O", "O", "O", "O", "O", "O", "O", "O", "O", "O", "O", "Sn", "Sn", "Sn", "Sn", "Sn", "Sn", "O", "O", "O", "O", "O", "O", "Sr", "Sr", "Sr", "Sr", "Sr", "Sr", "O", "O", "O", "O", "O", "O", "O", "O", "O", "O", "O", "O", "Sn", "Sn", "Sn", "Sn", "Sn", "Sn", "O", "O", "O", "O", "O", "O", "Sr", "Sr", "Sr", "Sr", "Sr", "Sr", "O", "O", "O", "O", "O", "O", "O", "O", "O", "O", "O", "O", "Sn", "Sn", "Sn", "Sn", "Sn", "Sn", "O", "O", "O", "O", "O", "O", "Sr", "Sr", "Sr", "Sr", "Sr", "Sr", "O", "O", "O", "O", "O", "O", "O", "O", "O", "O", "O", "O", "Sn", "Sn", "Sn", "Sn", "Sn", "Sn", "O", "O", "O", "O", "O", "O", "Zn", "Zn", "Zn", "Zn", "Zn", "Zn", "Zn", "Zn", "Cu", "Cu", "Cu", "Cu", "Cu", "Cu", "Cu", "Cu", "Zn", "Zn", "Zn", "Zn", "Zn", "Zn", "Zn", "Zn", "Cu", "Cu", "Cu", "Cu", "Cu", "Cu", "Cu", "Cu", "Zn", "Zn", "Zn", "Zn", "Zn", "Zn", "Zn", "Zn", "Cu", "Cu", "Cu", "Cu", "Cu", "Cu", "Cu", "Cu", "Zn", "Zn", "Zn", "Zn", "Zn", "Zn", "Zn", "Zn", "Cu", "Cu", "Cu", "Cu", "Cu", "Cu", "Cu", "Cu"], "positions_angstrom": [[-8.466, 0.195, 5.661], [-2.762, 0.195, 5.661], [-14.169, 0.195, 5.661], [-11.498, 3.051, 5.661], [-5.795, 3.051, 5.661], [-0.092, 3.051, 5.661], [-8.262, 2.762, 5.5], [-2.559, 2.762, 5.5], [-13.966, 2.762, 5.5], [-5.998, 5.619, 5.5], [-0.295, 5.619, 5.5], [-11.702, 5.619, 5.5], [-9.72, 4.556, 7.308], [-4.016, 4.556, 7.308], [-15.423, 4.556, 7.308], [-10.244, 1.699, 7.308], [-4.541, 1.699, 7.308], [-15.948, 1.699, 7.308], [-8.565, 2.872, 7.51], [-2.862, 2.872, 7.51], [-14.268, 2.872, 7.51], [-11.398, 0.015, 7.51], [-5.695, 0.015, 7.51], [-17.102, 0.015, 7.51], [-7.375, 1.195, 7.791], [-1.671, 1.195, 7.791], [-13.078, 1.195, 7.791], [-6.886, 4.052, 7.792], [-1.183, 4.052, 7.792], [-12.589, 4.052, 7.792], [-8.532, 5.556, 9.565], [-2.829, 5.556, 9.565], [-14.235, 5.556, 9.565], [-5.727, 2.699, 9.565], [-0.024, 2.699, 9.565], [-11.43, 2.699, 9.565], [-8.915, 2.936, 9.552], [-3.212, 2.936, 9.552], [-14.618, 2.936, 9.552], [-11.048, 0.08, 9.552], [-5.344, 0.08, 9.552], [-16.751, 0.08, 9.552], [-6.934, 4.092, 11.308], [-1.231, 4.092, 11.308], [-12.638, 4.092, 11.308], [-7.324, 1.236, 11.308], [-1.621, 1.236, 11.308], [-13.027, 1.236, 11.308], [-11.406, 0.0, 11.568], [-5.703, 0.0, 11.568], [0.0, 0.0, 11.568], [-8.555, 2.857, 11.568], [-2.852, 2.857, 11.568], [-14.258, 2.857, 11.568], [-10.17, 1.616, 11.854], [-4.467, 1.616, 11.854], [-15.873, 1.616, 11.854], [-9.791, 4.473, 11.854], [-4.088, 4.473, 11.854], [-15.494, 4.473, 11.854], [-8.608, 0.167, 13.567], [-2.886, 0.152, 13.582], [-14.272, 0.142, 13.571], [-11.373, 3.011, 13.58], [-5.651, 3.024, 13.566], [-17.098, 3.0, 13.571], [-8.147, 2.787, 13.635], [-2.524, 2.801, 13.607], [-13.861, 2.78, 13.594], [-6.112, 5.64, 13.636], [-0.399, 5.634, 13.594], [-11.736, 5.656, 13.607], [-9.759, 4.482, 15.367], [-4.117, 4.506, 15.386], [-15.519, 4.444, 15.311], [-10.145, 1.65, 15.381], [-4.503, 1.625, 15.366], [-15.852, 1.587, 15.31], [-8.542, 2.886, 15.654], [-2.889, 2.861, 15.622], [-14.252, 2.849, 15.598], [-11.373, 0.007, 15.622], [-5.72, 0.029, 15.654], [-0.01, -0.009, 15.599], [-7.296, 1.306, 16.067], [-1.623, 1.265, 15.875], [-12.975, 1.26, 15.901], [-6.966, 4.163, 16.069], [-1.287, 4.114, 15.902], [-12.64, 4.124, 15.876], [-8.403, 5.598, 17.769], [-2.821, 5.564, 17.545], [-14.287, 5.534, 17.528], [-5.859, 2.74, 17.772], [0.023, 2.676, 17.531], [-11.443, 2.708, 17.544], [-8.924, 2.995, 17.829], [-3.408, 2.916, 17.648], [-14.678, 2.96, 17.623], [-10.854, 0.064, 17.647], [-5.344, 0.139, 17.833], [-16.695, 0.101, 17.624], [-7.014, 4.2, 19.686], [-1.22, 4.14, 19.046], [-12.69, 4.144, 19.114], [-7.257, 1.344, 19.685], [-1.573, 1.287, 19.114], [-13.044, 1.285, 19.044], [-11.57, 5.74, 19.536], [-5.556, 5.729, 19.857], [-17.172, 5.699, 19.634], [-8.71, 2.873, 19.852], [-2.694, 2.882, 19.538], [-14.203, 2.845, 19.632], [-10.482, 1.724, 20.056], [-4.235, 1.785, 20.438], [-15.909, 1.651, 19.963], [-10.033, 4.636, 20.437], [-3.783, 4.58, 20.051], [-15.461, 4.511, 19.973], [-11.287, 1.612, 21.927], [-7.218, 1.358, 21.867], [-2.861, 1.379, 22.019], [-15.77, 1.521, 21.917], [-11.416, 4.232, 22.006], [-7.067, 4.23, 21.869], [-2.991, 4.471, 21.924], [-15.621, 4.368, 21.926], [-13.535, 2.823, 22.243], [-9.1, 2.865, 22.424], [-5.025, 2.745, 22.189], [-0.925, 2.989, 22.254], [-13.354, 0.131, 22.251], [-9.26, -0.11, 22.198], [-5.181, 0.007, 22.426], [-0.747, -0.03, 22.242], [-13.535, 1.47, 24.289], [-9.257, 1.368, 24.252], [-4.912, 1.465, 24.299], [-0.659, 1.46, 24.221], [-13.527, 4.315, 24.224], [-9.268, 4.322, 24.305], [-4.944, 4.225, 24.247], [-0.631, 4.326, 24.283], [-11.37, 2.863, 24.082], [-7.069, 2.838, 24.036], [-2.806, 2.915, 24.062], [-15.668, 2.901, 24.008], [-11.403, 0.048, 24.051], [-7.148, -0.011, 24.063], [-2.834, -0.005, 24.087], [-15.635, 0.061, 23.997], [-11.118, 1.445, 26.257], [-6.841, 1.445, 26.257], [-2.563, 1.445, 26.257], [-15.396, 1.445, 26.257], [-11.118, 4.301, 26.257], [-6.841, 4.301, 26.257], [-2.563, 4.301, 26.257], [-15.396, 4.301, 26.257], [-13.257, 2.873, 26.257], [-8.979, 2.873, 26.257], [-4.702, 2.873, 26.257], [-0.425, 2.873, 26.257], [-13.257, 0.017, 26.257], [-8.979, 0.017, 26.257], [-4.702, 0.017, 26.257], [-0.425, 0.017, 26.257], [-13.257, 1.445, 28.312], [-8.979, 1.445, 28.312], [-4.702, 1.445, 28.312], [-0.425, 1.445, 28.312], [-13.257, 4.301, 28.312], [-8.979, 4.301, 28.312], [-4.702, 4.301, 28.312], [-0.425, 4.301, 28.312], [-11.118, 2.873, 28.312], [-6.841, 2.873, 28.312], [-2.563, 2.873, 28.312], [-15.396, 2.873, 28.312], [-11.118, 0.017, 28.312], [-6.841, 0.017, 28.312], [-2.563, 0.017, 28.312], [-15.396, 0.017, 28.312]]}, "structure_relaxed_by_DFT": {"cell_angstrom": [[0.0, 5.713, 0.0], [-17.11, 0.0, 0.0], [0.0, 0.0, 33.812]], "elements": ["Sr", "Sr", "Sr", "Sr", "Sr", "Sr", "O", "O", "O", "O", "O", "O", "O", "O", "O", "O", "O", "O", "Sn", "Sn", "Sn", "Sn", "Sn", "Sn", "O", "O", "O", "O", "O", "O", "Sr", "Sr", "Sr", "Sr", "Sr", "Sr", "O", "O", "O", "O", "O", "O", "O", "O", "O", "O", "O", "O", "Sn", "Sn", "Sn", "Sn", "Sn", "Sn", "O", "O", "O", "O", "O", "O", "Sr", "Sr", "Sr", "Sr", "Sr", "Sr", "O", "O", "O", "O", "O", "O", "O", "O", "O", "O", "O", "O", "Sn", "Sn", "Sn", "Sn", "Sn", "Sn", "O", "O", "O", "O", "O", "O", "Sr", "Sr", "Sr", "Sr", "Sr", "Sr", "O", "O", "O", "O", "O", "O", "O", "O", "O", "O", "O", "O", "Sn", "Sn", "Sn", "Sn", "Sn", "Sn", "O", "O", "O", "O", "O", "O", "Zn", "Zn", "Zn", "Zn", "Zn", "Zn", "Zn", "Zn", "Cu", "Cu", "Cu", "Cu", "Cu", "Cu", "Cu", "Cu", "Zn", "Zn", "Zn", "Zn", "Zn", "Zn", "Zn", "Zn", "Cu", "Cu", "Cu", "Cu", "Cu", "Cu", "Cu", "Cu", "Zn", "Zn", "Zn", "Zn", "Zn", "Zn", "Zn", "Zn", "Cu", "Cu", "Cu", "Cu", "Cu", "Cu", "Cu", "Cu", "Zn", "Zn", "Zn", "Zn", "Zn", "Zn", "Zn", "Zn", "Cu", "Cu", "Cu", "Cu", "Cu", "Cu", "Cu", "Cu"], "positions_angstrom": [[-8.466, 0.195, 5.661], [-2.762, 0.195, 5.661], [-14.169, 0.195, 5.661], [-11.498, 3.051, 5.661], [-5.795, 3.051, 5.661], [-0.092, 3.051, 5.661], [-8.262, 2.762, 5.5], [-2.559, 2.762, 5.5], [-13.966, 2.762, 5.5], [-5.998, 5.619, 5.5], [-0.295, 5.619, 5.5], [-11.702, 5.619, 5.5], [-9.72, 4.556, 7.308], [-4.016, 4.556, 7.308], [-15.423, 4.556, 7.308], [-10.244, 1.699, 7.308], [-4.541, 1.699, 7.308], [-15.948, 1.699, 7.308], [-8.565, 2.872, 7.51], [-2.862, 2.872, 7.51], [-14.268, 2.872, 7.51], [-11.398, 0.015, 7.51], [-5.695, 0.015, 7.51], [-17.102, 0.015, 7.51], [-7.375, 1.195, 7.791], [-1.671, 1.195, 7.791], [-13.078, 1.195, 7.791], [-6.886, 4.052, 7.792], [-1.183, 4.052, 7.792], [-12.589, 4.052, 7.792], [-8.532, 5.556, 9.565], [-2.829, 5.556, 9.565], [-14.235, 5.556, 9.565], [-5.727, 2.699, 9.565], [-0.024, 2.699, 9.565], [-11.43, 2.699, 9.565], [-8.915, 2.936, 9.552], [-3.212, 2.936, 9.552], [-14.618, 2.936, 9.552], [-11.048, 0.08, 9.552], [-5.344, 0.08, 9.552], [-16.751, 0.08, 9.552], [-6.934, 4.092, 11.308], [-1.231, 4.092, 11.308], [-12.638, 4.092, 11.308], [-7.324, 1.236, 11.308], [-1.621, 1.236, 11.308], [-13.027, 1.236, 11.308], [-11.406, 0.0, 11.568], [-5.703, 0.0, 11.568], [0.0, 0.0, 11.568], [-8.555, 2.857, 11.568], [-2.852, 2.857, 11.568], [-14.258, 2.857, 11.568], [-10.17, 1.616, 11.854], [-4.467, 1.616, 11.854], [-15.873, 1.616, 11.854], [-9.791, 4.473, 11.854], [-4.088, 4.473, 11.854], [-15.494, 4.473, 11.854], [-8.602, 0.167, 13.574], [-2.885, 0.15, 13.585], [-14.266, 0.135, 13.579], [-11.376, 3.007, 13.584], [-5.658, 3.023, 13.574], [-17.104, 2.991, 13.578], [-8.147, 2.783, 13.62], [-2.523, 2.802, 13.592], [-13.862, 2.778, 13.581], [-6.113, 5.639, 13.62], [-0.398, 5.634, 13.58], [-11.738, 5.659, 13.592], [-9.773, 4.464, 15.319], [-4.124, 4.496, 15.351], [-15.532, 4.425, 15.278], [-10.139, 1.64, 15.349], [-4.489, 1.606, 15.32], [-15.84, 1.568, 15.28], [-8.543, 2.885, 15.646], [-2.894, 2.857, 15.61], [-14.252, 2.842, 15.587], [-11.369, 0.001, 15.608], [-5.72, 0.028, 15.646], [-0.011, -0.015, 15.586], [-7.303, 1.295, 16.033], [-1.62, 1.262, 15.838], [-12.974, 1.251, 15.867], [-6.961, 4.152, 16.034], [-1.289, 4.107, 15.866], [-12.644, 4.12, 15.838], [-8.401, 5.606, 17.794], [-2.831, 5.558, 17.528], [-14.301, 5.53, 17.519], [-5.862, 2.75, 17.798], [0.035, 2.672, 17.521], [-11.437, 2.703, 17.527], [-8.908, 2.995, 17.779], [-3.412, 2.909, 17.604], [-14.674, 2.947, 17.59], [-10.851, 0.054, 17.602], [-5.362, 0.137, 17.781], [-16.7, 0.088, 17.589], [-7.009, 4.211, 19.658], [-1.226, 4.135, 18.987], [-12.7, 4.149, 19.047], [-7.266, 1.354, 19.656], [-1.567, 1.291, 19.046], [-13.042, 1.279, 18.986], [-11.578, 5.733, 19.49], [-5.535, 5.738, 19.821], [-17.188, 5.692, 19.615], [-8.735, 2.881, 19.818], [-2.688, 2.875, 19.496], [-14.189, 2.836, 19.619], [-10.5, 1.733, 19.958], [-4.269, 1.806, 20.318], [-15.91, 1.64, 19.936], [-10.009, 4.659, 20.323], [-3.772, 4.589, 19.954], [-15.47, 4.497, 19.94], [-11.275, 1.612, 21.87], [-7.212, 1.367, 21.825], [-2.875, 1.374, 21.975], [-15.783, 1.517, 21.901], [-11.411, 4.227, 21.967], [-7.075, 4.23, 21.828], [-3.015, 4.471, 21.869], [-15.617, 4.368, 21.904], [-13.537, 2.816, 22.185], [-9.111, 2.866, 22.368], [-5.03, 2.741, 22.128], [-0.945, 2.998, 22.137], [-13.348, 0.136, 22.144], [-9.26, -0.114, 22.132], [-5.179, 0.014, 22.371], [-0.751, -0.039, 22.184], [-13.541, 1.456, 24.211], [-9.259, 1.361, 24.178], [-4.917, 1.464, 24.234], [-0.667, 1.47, 24.135], [-13.528, 4.322, 24.141], [-9.273, 4.32, 24.237], [-4.951, 4.219, 24.174], [-0.642, 4.31, 24.203], [-11.386, 2.858, 24.034], [-7.082, 2.838, 23.997], [-2.815, 2.917, 23.992], [-15.665, 2.905, 23.982], [-11.408, 0.053, 23.984], [-7.152, -0.012, 24.016], [-2.83, -0.006, 24.036], [-15.652, 0.056, 23.976], [-11.105, 1.442, 26.172], [-6.828, 1.442, 26.172], [-2.55, 1.442, 26.172], [-15.383, 1.442, 26.172], [-11.105, 4.299, 26.172], [-6.828, 4.299, 26.172], [-2.55, 4.299, 26.172], [-15.383, 4.299, 26.172], [-13.244, 2.87, 26.172], [-8.966, 2.87, 26.172], [-4.689, 2.87, 26.172], [-0.412, 2.87, 26.172], [-13.244, 0.014, 26.172], [-8.966, 0.014, 26.172], [-4.689, 0.014, 26.172], [-0.412, 0.014, 26.172], [-13.244, 1.442, 28.227], [-8.966, 1.442, 28.227], [-4.689, 1.442, 28.227], [-0.412, 1.442, 28.227], [-13.244, 4.299, 28.227], [-8.966, 4.299, 28.227], [-4.689, 4.299, 28.227], [-0.412, 4.299, 28.227], [-11.105, 2.87, 28.227], [-6.828, 2.87, 28.227], [-2.55, 2.87, 28.227], [-15.383, 2.87, 28.227], [-11.105, 0.014, 28.227], [-6.828, 0.014, 28.227], [-2.55, 0.014, 28.227], [-15.383, 0.014, 28.227]]}, "notes_on_the_results": {"warnings": ["The ceramic's top, from which the height is taken, is at its highest O, and 0.45 Å above the bare face's. Of the atoms in its outer 1 Å, 4 of 12 O have risen by 0.23 to 0.45 Å, 2 of 6 Sn have risen by 0.21 Å, 4 of 12 O have sunk by 0.38 to 0.44 Å and 2 of 6 Sn have sunk by 0.12 Å. The rest have kept their heights within 0.1 Å."]}, "run_times": ["search of a film's placings with PET-MAD (184 atoms): 196 s on 16 vCPUs (AMD EPYC).", "r²SCAN+rVV10 relaxation of a slab, 5 runs (64 to 184 atoms): 113 to 1,455 s each on 16 vCPUs (AMD EPYC).", "r²SCAN+rVV10 levels of a slab (184 atoms): 349 s on 16 vCPUs (Intel Xeon)."]}